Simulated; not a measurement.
{"formula": "Ag2Au3", "space_group": "I4/mmm", "property": "phonon-limited electrical resistivity", "method": {"name": "Harmonic phonons and their coupling to the electrons by linear response in PBEsol, with spin–orbit coupling, and then the Boltzmann equation, whose result our own script scales to the converged plasma energy", "program": "dft", "known_error": "In our tests on 16 heavy metals it gave 0.6 to 1.3 times the measured resistivities, and typically 0.85 times."}, "notes": ["Ag and Au are ordered here on sites with like surroundings, over which a real sample may mix them at random. The resistivity is the ordered model's. Scattering by disorder is left out, and can far outweigh the phonons', so the disordered alloy's may be many times higher.", "The mesh of phonons stands for a supercell 14 Å wide. The electrons' smearing of 0.4 eV, with which the phonons were calculated, can hide a weak charge-density wave. For the sums over the Fermi surface, the phonons and their coupling were interpolated onto a much denser mesh.", "The resistivity that is given without an axis is the inverse of the conductivity's mean over directions, the mean free path is a mean too, and the plasma energy a root mean square.", "In our tests on 19 superconductors, which were without spin–orbit coupling, λ in PBEsol missed the value inferred from experiment by a factor of 1.4 on average.", "It's in PBEsol since we don't run r²SCAN's linear response with spin–orbit coupling."], "caution": "Some of these results are doubtful; see the notes after them.", "structure": {"cell": {"a": 2.894, "c": 20.769}, "sites": [["Ag", "4e", 0, 0, 0.4], ["Au", "2a", 0, 0, 0], ["Au", "4e", 0, 0, 0.1991]], "relaxed_in": "r²SCAN", "starting_structure": "a calculated one from the Alexandria database"}, "values": {"resistivity_300K_microohm_cm": 3.1, "resistivity_by_axis_300K_microohm_cm": {"a": 2.8, "c": 3.8}, "resistivity_rise_300K_percent_per_K": 0.34, "resistivity_77K_microohm_cm": 0.63, "resistivity_of_8nm_wire_along_best_of_three_axes_300K_microohm_cm": 14, "current_weighted_mean_free_path_300K_nm": 35, "drude_lifetime_300K_fs": 27, "electronic_thermal_conductivity_by_wiedemann_franz_300K_W_per_m_K": 240, "plasma_energy_eV": 7.8, "plasma_energy_by_axis_eV": {"a": 8.1, "c": 7.2}, "root_mean_square_fermi_speed_1e6_m_per_s": 1.18, "states_of_both_spins_at_fermi_level_per_eV_per_atom": 0.28, "electron_phonon_coupling_lambda": 0.16, "transport_electron_phonon_coupling": 0.16, "phonon_energy_below_which_half_of_the_transport_coupling_lies_meV": 10, "phonon_energy_below_which_half_of_the_resistivity_at_77K_lies_meV": 9.8}, "ground_state": {"method": "r²SCAN", "program": "dft", "energy_above_hull_meV_per_atom": 6, "magnetic_order": "none"}, "notes_on_the_results": {"notes": ["The values aren't for the structure given, but for the one to which it relaxes again in PBEsol without spin–orbit coupling, where its volume is 3.3% smaller.", "In μΩ cm, the resistivity is 1207 times the transport coupling, λ_tr, over the square of the plasma energy in eV, times 0.98 for how fully 300 K excites the phonons, and times 0.97 for the rest: the current favours the states that scatter least, and the bands change within kT of the Fermi level. The rise with temperature and the value at 77 K are by Ziman's formula, which at 77 K lay 10 to 80% above the full Boltzmann equation in our tests.", "The wire is a square one along a, the best of three directions at right angles, whose walls scatter every electron diffusely. Wires in other directions may differ: in our two tests on cubic metals, they gave up to 7% more in NiAl, and about twice as much in ReO₃.", "The mean free path isn't scaled to the converged plasma energy, and its convergence with the mesh for the Fermi surface wasn't checked. With an eighth of the points on the mesh for the Fermi surface, the resistivity comes out 4% higher, and changes by up to 5% along single directions, and the wire's differs by 3%. The full mesh's density of states is within 3% of the converged one. The phonons' own mesh wasn't refined. The phonons were calculated directly at none of the wavevectors that would double the primitive cell, so an instability there could be missed.", "The remaining notes are on the crystal's structure and ground state.", "Another structure of this formula, one from OQMD in space group P4/m, lies 6 meV per atom below the crystal."]}, "run_times": {"this_property": ["PBEsol single point, 2 runs (5 atoms): 6 s (128 k-points) and 13 s (1,152 k-points) on 4 vCPUs (Intel Xeon).", "PBEsol relaxation (5 atoms, 484 k-points, 6 steps): 14 s on 4 vCPUs (Intel Xeon).", "PBEsol+SOC DFPT electron–phonon coupling with its ground state, Boltzmann resistivity and Eliashberg equations (5 atoms, 200 k-points, 25-point q-mesh, 5,400-point fine k- and q-mesh): 47 min on 60 vCPUs (Intel Xeon).", "Together these used 47 vCPU-hours."]}}